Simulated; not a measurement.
{"formula": "Ba2PbO4", "space_group": "I4/mmm", "property": "phonon spectrum", "method": {"name": "harmonic phonons by finite displacements in r²SCAN", "program": "Our DFT code for the forces and phonopy 4.13 for the interpolation, with our own scripts for the force constants and sums", "known_error": "In our tests of r²SCAN, 11 of 136 crystals with a measured structure had an imaginary mode, and in 7 crystals whose lowest mode was at 20i to 73i cm⁻¹, VASP's lay within 9 cm⁻¹ of it."}, "notes": ["The force constants are from frozen waves at 10 distinct wavevectors, on a superlattice that is at least 12 Å across.", "The LO–TO splitting is from Born charges and ε∞ found by perturbation theory in our DFT code with r²SCAN.", "The optical frequencies at Γ are without the shift of the longitudinal modes.", "The zone's boundary is listed only where a wave doubles the cell.", "The dispersion's lines are in the reciprocal axes of the conventional cell, and run from Γ up to the wave that doubles the primitive cell. A point with * is interpolated, which is least sure for the lowest branches, and can make a real mode imaginary. At ζ = 0 the longitudinal modes have their shift for that direction.", "A negative frequency is an imaginary one.", "Wavevectors q are in the reciprocal axes of the conventional cell.", "The vibrations are calculated without spin–orbit coupling, which can shift them with such heavy atoms.", "The remaining notes are on the crystal's structure and ground state.", "The gap in r²SCAN is typically 20 to 30% too narrow, by our tests."], "caution": "Some of these results are doubtful; see the notes after them.", "values": {"has_imaginary_modes": true, "most_imaginary_frequency_cm-1": -57, "most_imaginary_at": "q = (1/2, 1/2, 0)", "highest_frequency_cm-1": 644, "optical_frequencies_at_gamma_cm-1": [72, 72, 83, 83, 133, 151, 161, 161, 189, 189, 200, 200, 206, 265, 472, 490, 557, 557], "highest_longitudinal_frequency_at_gamma_cm-1": 622, "frequencies_at_zone_boundary_cm-1": {"q = (1/2, 1/2, 0)": [-57, 29, 64, 76, 92, 94, 97, 125, 142, 146, 149, 168, 238, 259, 272, 282, 306, 420, 453, 474, 644], "q = (0, 0, 1)": [44, 44, 62, 62, 85, 85, 106, 124, 127, 170, 170, 180, 180, 199, 199, 203, 329, 514, 555, 558, 558], "q = (1/2, 0, 1/2)": [64, 67, 70, 71, 84, 92, 99, 131, 140, 178, 184, 195, 204, 220, 227, 311, 319, 425, 487, 560, 618]}, "dispersion_cm-1": {"(ζ, 0, 0)": {"ζ = 0": [0, 0, 0, 72, 72, 83, 110, 133, 151, 161, 171, 189, 189, 200, 206, 265, 337, 472, 490, 557, 622], "ζ = 1/4*": [43, 45, 71, 72, 81, 82, 111, 115, 155, 165, 168, 188, 196, 209, 226, 290, 330, 467, 473, 559, 619], "ζ = 1/2": [54, 68, 69, 83, 84, 92, 97, 124, 145, 178, 184, 196, 204, 220, 226, 304, 320, 436, 481, 560, 618], "ζ = 3/4*": [62, 63, 63, 76, 84, 92, 118, 121, 136, 142, 177, 187, 198, 208, 227, 250, 327, 461, 498, 557, 615], "ζ = 1": [44, 44, 62, 62, 85, 85, 106, 124, 127, 170, 170, 180, 180, 199, 199, 203, 329, 514, 555, 558, 558]}, "(ζ, ζ, 0)": {"ζ = 0": [0, 0, 0, 72, 72, 83, 110, 133, 151, 161, 171, 189, 189, 200, 206, 265, 337, 472, 490, 557, 622], "ζ = 1/8*": [31, 37, 58, 72, 72, 91, 105, 127, 154, 161, 167, 183, 190, 195, 234, 275, 335, 472, 478, 547, 628], "ζ = 1/4": [54, 55, 64, 75, 84, 110, 113, 114, 141, 157, 161, 165, 204, 224, 261, 285, 326, 453, 473, 516, 637], "ζ = 3/8*": [28, 43, 61, 79, 87, 98, 119, 123, 139, 140, 150, 166, 227, 250, 277, 279, 312, 430, 474, 474, 643], "ζ = 1/2": [-57, 29, 64, 76, 92, 94, 97, 125, 142, 146, 149, 168, 238, 259, 272, 282, 306, 420, 453, 474, 644]}, "(0, 0, ζ)": {"ζ = 0": [0, 0, 0, 72, 72, 83, 83, 151, 156, 161, 161, 189, 189, 200, 200, 206, 331, 490, 557, 557, 572], "ζ = 1/4*": [15, 15, 32, 71, 71, 83, 83, 145, 156, 162, 162, 188, 188, 200, 200, 206, 331, 493, 557, 557, 570], "ζ = 1/2": [28, 28, 62, 69, 69, 84, 84, 136, 150, 164, 164, 185, 185, 199, 199, 205, 330, 501, 558, 558, 565], "ζ = 3/4*": [39, 39, 64, 64, 85, 85, 89, 127, 138, 168, 168, 182, 182, 199, 199, 203, 329, 510, 558, 558, 559], "ζ = 1": [44, 44, 62, 62, 85, 85, 106, 124, 127, 170, 170, 180, 180, 199, 199, 203, 329, 514, 555, 558, 558]}}, "density_of_states": {"bin_width_cm-1": 40, "percent_of_modes": [2, 16, 17, 12, 12, 8, 5, 5, 3, 0, 3, 3, 5, 3, 0, 4, 1], "percent_imaginary": 0.6}, "mean_frequency_cm-1": null, "zero_point_energy_meV_per_atom": null, "vibrational_entropy_J_per_K_mol_atoms": null, "isochoric_heat_capacity_J_per_K_mol_atoms": null}, "structure": {"cell": {"a": 4.328, "c": 13.273}, "sites": [["Ba", "4e", 0, 0, 0.3555], ["Pb", "2a", 0, 0, 0], ["O", "4c", 0, 0.5, 0], ["O", "4e", 0, 0, 0.1625]], "relaxed_in": "r²SCAN", "starting_structure": "a measured one from the Crystallography Open Database"}, "ground_state": {"method": "r²SCAN", "program": "our DFT code", "energy_above_hull_meV_per_atom": 0, "magnetic_order": "none"}, "notes_on_the_results": {"notes": ["There are imaginary modes at 2 of the 10 wavevectors that were calculated. The lowest calculated mode is 57i cm⁻¹ at q = (1/2, 1/2, 0). It has 76% of its kinetic energy on O and 24% on Ba. O moves furthest. So the crystal would distort at 0 K, unless zero-point motion prevents it. Heat can make such a structure stable, which harmonic phonons can't show.", "The sums over the modes don't count as values, since they need every mode to be real. With every imaginary mode, which is 0.6% of all, taken as a real one of the same size, the sums over the zone give a mean frequency of 222 cm⁻¹, a zero-point energy of 41.2 meV per atom, and at 298 K an entropy of 31.8 and a heat capacity of 22.0 J/(K·mol of atoms). The lowest gap in the spectrum runs from 337 to 406 cm⁻¹.", "The remaining notes are on the crystal's structure and ground state.", "Learned potentials relaxed some other structures of this formula and put them higher, and DFT didn't calculate them, so one may still be lower."]}, "run_times": {"this_property": ["Our DFT code, r²SCAN single point, 9 runs (7 atoms, 256 k-points): 11 to 24 s each on 4 vCPUs (AMD EPYC), summing to 3.0 min.", "Our DFT code, r²SCAN single point, 40 runs: from 10 s (14 atoms, 128 k-points) to 27 s (28 atoms, 64 k-points) on 16 vCPUs (AMD EPYC), summing to 12 min.", "Our DFT code, r²SCAN DFPT permittivity and Born charges with their ground state (7 atoms, 147 k-points, further k-points of its own for the field's response): 18 s on 4 vCPUs (AMD EPYC).", "phonopy, phonon spectrum and thermal properties from given force constants (7 atoms): 2 s on 4 vCPUs (AMD EPYC).", "phonopy, phonon density of states from given force constants (7 atoms): 2 s on 4 vCPUs (AMD EPYC).", "phonopy, phonon dispersion from given force constants (7 atoms): 2 s on 4 vCPUs (AMD EPYC).", "Together these used 3.4 vCPU-hours."]}}